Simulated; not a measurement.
{"property": "formation energy and charge levels of a defect in a 2D semiconductor or insulator", "host": "monolayer phosphorene (black phosphorus)", "formula": "P", "defect": "an adatom of N", "symbol": "N_ad", "series": ["Adatoms on monolayer phosphorene, with what is put in changing", "Monolayers with N as an adatom, with the host changing"], "method": "Plane-wave PAW DFT in our DFT code, on a free-standing monolayer that repeats only in its plane, with no symmetry and no vibrations. r²SCAN+rVV10 made 112 rough relaxations in a cell of 48 sites at one k-point, from different sites, remade bonds, random moves and net spins, and from the lowest neutral shapes among 120 relaxations in the learned potential PET-MAD and in another. r²SCAN+rVV10 relaxed the lowest few at each charge in the main cell of 144 sites at Γ, and HSE06, which has no dispersion here, relaxed the lowest few of those, and each charge's shape at the next. r²SCAN+rVV10 also tried HSE06's lowest. rev-vdW-DF2 relaxed only r²SCAN+rVV10's lowest, or failing that HSE06's. Each of these three functionals has its own lattice, which is held. Forces were brought under 0.025 eV/Å. The charges from −2 to +2 were tried. The screened hybrid is a single point on HSE06's structure. It is r²SCAN with a share of exact exchange that follows the sheet's calculated screening, from 7% at short range to 100% at long range. Spin–orbit coupling is only in the values that name it, which are single points with any moment along the normal. Each listed charge's lowest state in the main cell was tested by our DFT code's search for lower electronic states. A charged cell is corrected to a lone defect by our own form of the dielectric-slab correction (after Komsa and others, Phys. Rev. X 4, 031044), with r²SCAN+rVV10's static polarisabilities and the far atoms' potentials.", "lab_check_and_known_error": "This kind missed its lab check for levels, sites and ionisation energies, and passed it for the type of doping. The levels were measured by tunnelling in Mo and W dichalcogenides on substrates, while these sheets are free, and are themselves uncertain by 0.1 to 0.35 eV. With spin–orbit shifts added, HSE06's one-electron levels missed 21 measured depths by 0.30 eV on average (14% of the gap, against a mark of 10%), mostly by being shallower, and ordered 87% of clearly different pairs rightly. Its charge transition levels missed 12 by 0.29 eV (15%), the screened hybrid's by 0.27 (14%), and both ordered only 55% rightly. HSE06 had the measured type of doping in 24 of 26 cases, and the site, shape or spin in 10 of 14, some of them measured on thicker crystals, and two hosts' ionisation energies missed by 3% on average. Before doubtful measurements were set aside those were 25 of 29, 10 of 15 and, for three hosts, 6%. No formation energy was checked against a measurement. In r²SCAN+rVV10, and mostly in Mo and W dichalcogenides, a cell about twice as large moved formation energies and levels by 0.02 eV on average (under 1% of the mean energy or gap), though a shallow carrier's can move by 0.2. In that functional VASP repeated 49 formation energies to 0.02 eV on average (0.7% of their mean size), and 99 levels to under 0.01 eV (0.3% of the gap). In 59 cases from across this kind, a search with three times the starts found an HSE06 state that was over 0.1 eV lower (4% of a typical gap) at 10 of 195 charges, by up to 0.85 eV, though at none in a Mo or W dichalcogenide.", "definitions": "A defect counts as named while its guests stay near their sites and no other atom leaves its own by most of a bond. Other defects of the same atoms, such as swaps, weren't searched in full. Charge transition levels are thermodynamic, between the lowest shapes and spins found at each charge, and include the weakly screened energy of charging a sheet in vacuum. Of the band gaps, only the screened hybrid's and G₀W₀'s have that energy too, so a level just beyond another method's edge (a negative depth) can be inside a free sheet's gap. The screened hybrid's depths can be a few tenths of an eV too large, as its gap is mostly wider than G₀W₀'s and lacks spin–orbit coupling. A substrate or a dielectric would narrow the gap, and make donors and acceptors shallower. A carrier spreads over the cell if its mean weight on the outer half of the atoms is over 60% of that on all. A charge that is only such a carrier isn't counted, and a method that doesn't hold a charge has no value for its levels. A defect that is positive at mid-gap acts as a donor, and one that is negative as an acceptor, while a neutral one may still be a deep trap. There two charges are given where a level lies within 0.1 eV, and a neutral defect's spread carrier counts as given up. The screening length is 2π times the in-plane polarisability. One-electron levels are Kohn–Sham eigenvalues above that method's valence band, aligned by the far atoms with no charge correction. They're among the ten bands on either side of the last filled one, less those that spread over the cell. Without spin or spin–orbit coupling each holds two electrons. HSE06's solid reservoirs have r²SCAN+rVV10's cells, which are scaled to its own minimum unless they hold layers, chains or molecules. In a limit that is rich in one of the host's elements, the monolayer sets the other's, and no further compound is considered. A method in which the monolayer is unstable against its elements has no such limits. Heights count from the bent sheet, and nearest atoms are in Å from the defect's middle, with z along the normal. Moments are Hirshfeld's. A small v is a vacancy.", "notes": ["In HSE06 and r²SCAN+rVV10 neutral N_ad is metastable, since the same atoms are lower as another defect, which is described at the end. No barrier between them was calculated, and no other neutral value is of that form.", "N_ad(+1) bends or strains the whole cell, so its energy depends on the cell's size.", "At the charge +2, r²SCAN+rVV10 didn't hold a further hole at the defect.", "At the charge -2, r²SCAN+rVV10 didn't hold a further electron at the defect."], "host_values": {"lattice_constants_Å": {"HSE06": [3.284, 4.583], "r²SCAN+rVV10": [3.288, 4.587], "rev-vdW-DF2": [3.309, 4.541]}, "bonds_in_HSE06_Å": {"P–P": [2.2, 2.23]}, "band_gap_eV": {"HSE06": 1.6, "screened hybrid": 2.15, "r²SCAN+rVV10": 1.03, "rev-vdW-DF2": 0.78, "r²SCAN+rVV10 with spin–orbit coupling": 1.03, "G₀W₀ from r²SCAN, on HSE06's structure": 2.18}, "valence_band_from_the_vacuum_eV": {"HSE06": -5.46, "screened hybrid": -5.76, "r²SCAN+rVV10": -5.2, "rev-vdW-DF2": -5.16, "r²SCAN+rVV10 with spin–orbit coupling": -5.2}, "static_screening_length_in_r²SCAN+rVV10_Å": 32.4}, "formation_energy_when_neutral_eV": {"caution": "Some of these results are doubtful; see the notes after them.", "from N₂ gas": {"HSE06": 1.73, "r²SCAN+rVV10": 1.42, "rev-vdW-DF2": 1.37}, "notes_on_the_results": {"caution": ["At the charge 0 the same atoms were 0.1 eV lower as another defect, in HSE06, which isn't counted."]}}, "energy_released_as_the_free_neutral_atom_joins_the_sheet_eV": {"HSE06": 3.17, "r²SCAN+rVV10": 3.38, "rev-vdW-DF2": 3.79}, "charge_with_the_Fermi_level_at_mid_gap": {"HSE06": "0", "screened hybrid": "0", "r²SCAN+rVV10": "0", "rev-vdW-DF2": "0"}, "charges_stable_within_the_gap": {"HSE06": [1, 0, -1], "screened hybrid": [1, 0, -1]}, "charge_transition_levels": [{"transition": "(+1/0)", "caution": "Some of these results are doubtful; see the notes after them.", "from_the_vacuum_eV": {"HSE06": -4.97, "screened hybrid": -5.07, "r²SCAN+rVV10": -5.06, "rev-vdW-DF2": -5.05, "r²SCAN+rVV10 with spin–orbit coupling": -5.06}, "above_the_valence_band_eV": {"HSE06": 0.49, "screened hybrid": 0.69, "r²SCAN+rVV10": 0.14, "rev-vdW-DF2": 0.1, "r²SCAN+rVV10 with spin–orbit coupling": 0.14}, "below_the_conduction_band_eV": {"HSE06": 1.11, "screened hybrid": 1.46, "r²SCAN+rVV10": 0.89, "rev-vdW-DF2": 0.68, "r²SCAN+rVV10 with spin–orbit coupling": 0.89}, "notes_on_the_results": {"caution": ["At the charge 0 the same atoms were 0.1 eV lower as another defect, in HSE06, which isn't counted."]}}, {"transition": "(0/-1)", "caution": "Some of these results are doubtful; see the notes after them.", "from_the_vacuum_eV": {"HSE06": -4.54, "screened hybrid": -4.52, "r²SCAN+rVV10": -4.5, "rev-vdW-DF2": -4.58, "r²SCAN+rVV10 with spin–orbit coupling": -4.5}, "above_the_valence_band_eV": {"HSE06": 0.92, "screened hybrid": 1.24, "r²SCAN+rVV10": 0.7, "rev-vdW-DF2": 0.57, "r²SCAN+rVV10 with spin–orbit coupling": 0.7}, "below_the_conduction_band_eV": {"HSE06": 0.68, "screened hybrid": 0.91, "r²SCAN+rVV10": 0.33, "rev-vdW-DF2": 0.21, "r²SCAN+rVV10 with spin–orbit coupling": 0.33}, "notes_on_the_results": {"caution": ["At the charge 0 the same atoms were 0.1 eV lower as another defect, in HSE06, which isn't counted."]}}], "agreement_of_the_methods": "HSE06, r²SCAN+rVV10 and rev-vdW-DF2 agree on the sign of the formation energy from the elements, and span 0.36 eV, or 21% of the largest. HSE06, screened hybrid, r²SCAN+rVV10 and rev-vdW-DF2 agree on its charge at mid-gap. From the vacuum, the 4 functionals' (+1/0) levels span 0.10 eV, or 6% of HSE06's gap. From the vacuum, the 4 functionals' (0/-1) levels span 0.08 eV, or 5% of HSE06's gap.", "states": [{"charge": 1, "method": "HSE06", "net_spin_μB": 0, "structure": "One N lies 0.59 Å beyond the sheet's outer plane of atoms, bridging two atoms, with 2 P at 1.63 Å. The sheet bends by 0.6 Å across the cell.", "Bader_charges_e": ["N -2.01"], "one_electron_levels_in_the_gap_eV": {"HSE06": ["1.31: empty, 96% on P"], "r²SCAN+rVV10 with spin–orbit coupling": ["0.81 (×2): empty"]}, "charge_correction_eV": 0.59, "nearest_atoms": ["N 0.00 0.00 1.12", "P -0.55 1.30 0.32", "P 0.55 -1.29 0.31", "P 2.55 1.47 0.54", "P -2.55 -1.46 0.52", "P -0.92 -2.91 0.66", "P 0.92 2.92 0.69", "P 0.84 -0.70 -1.82", "P -0.84 0.73 -1.81"]}, {"charge": 0, "method": "HSE06", "net_spin_μB": 1, "structure": "One N lies 0.67 Å beyond the sheet's outer plane of atoms, bridging two atoms, with 2 P at 1.60 and 1.67 Å. Of the host's atoms, these have drawn apart: P–P from 2.20 to 2.66 Å. The sheet bends by 0.3 Å across the cell.", "largest_moments_μB": ["P 0.36", "P 0.21", "P 0.08", "N 0.06"], "Bader_charges_e": ["N -1.98"], "one_electron_levels_in_the_gap_eV": {"HSE06": ["1.09: down, empty, 95% on P, 5% on N"], "r²SCAN+rVV10 with spin–orbit coupling": ["0.65: empty"]}, "nearest_atoms": ["N 0.00 0.00 1.44", "P -0.34 1.23 0.48", "P 0.90 -1.29 0.89", "P -2.21 -1.66 0.80", "P -0.52 -3.03 1.02", "P 1.23 2.78 0.78", "P -0.48 0.48 -1.60", "P 1.15 -0.96 -1.31", "P 2.86 1.29 0.73", "P -2.07 2.59 0.95"], "next_states_found": [{"higher_by_eV": {"HSE06": 0.24}, "net_spin_μB": 1, "structure": "One N lies 0.64 Å beyond the sheet's outer plane of atoms, bridging two atoms, with 2 P at 1.58 and 1.63 Å. Of the host's atoms, these have drawn apart: P–P from 2.20 to 3.03 Å. The sheet bends by 0.3 Å across the cell."}]}, {"charge": -1, "method": "HSE06", "net_spin_μB": 0, "structure": "One N lies 0.88 Å beyond the sheet's outer plane of atoms, bridging two atoms, with 2 P at 1.60 Å. Of the host's atoms, these have drawn apart: P–P from 2.20 to 3.00 Å. The sheet bends by 0.4 Å across the cell.", "Bader_charges_e": ["N -2.08"], "one_electron_levels_in_the_gap_eV": {"HSE06": ["0.07: filled, 92% on P, 9% on N", "0.17: filled, 96% on P"], "r²SCAN+rVV10 with spin–orbit coupling": ["0.03 (×2): filled", "0.15 (×2): filled"]}, "charge_correction_eV": 0.62, "nearest_atoms": ["N 0.00 0.00 2.29", "P 1.20 -0.90 1.73", "P -1.20 0.90 1.73", "P -2.68 -0.69 1.32", "P 2.68 0.69 1.32", "P -0.85 1.46 -0.50", "P 0.85 -1.45 -0.50"], "next_states_found": [{"higher_by_eV": {"HSE06": 0.13}, "net_spin_μB": 0, "structure": "One N lies 0.76 Å beyond the sheet's outer plane of atoms, bridging two atoms, with 2 P at 1.59 and 1.69 Å. Of the host's atoms, these have drawn apart: P–P from 2.20 to 2.86 Å. The sheet bends by 0.2 Å across the cell."}]}], "lowest_neutral_shapes_of_the_search": [{"method": "r²SCAN+rVV10, roughly, in the small cell", "above_the_lowest_eV": 0.0, "net_spin_μB": 1, "structure": "One N lies 0.66 Å beyond the sheet's outer plane of atoms, bridging two atoms, with 2 P at 1.61 and 1.67 Å. Of the host's atoms, these have drawn apart: P–P from 2.21 to 2.66 Å. The sheet bends by 0.2 Å across the cell."}, {"method": "r²SCAN+rVV10, roughly, in the small cell", "above_the_lowest_eV": 0.17, "net_spin_μB": 1, "structure": "One N lies 0.50 Å beyond the sheet's outer plane of atoms, bridging two atoms, with 2 P at 1.60 Å. Of the host's atoms, these have drawn apart: P–P from 2.21 to 3.02 Å. The sheet bends by 0.2 Å across the cell."}, {"method": "r²SCAN+rVV10, roughly, in the small cell", "above_the_lowest_eV": 0.33, "net_spin_μB": 1, "structure": "One N lies 0.87 Å beyond the sheet's outer plane of atoms, bridging two atoms, with 2 P at 1.62 Å. Of the host's atoms, these have drawn apart: P–P from 2.21 to 2.91 Å."}, {"method": "r²SCAN+rVV10, roughly, in the small cell", "above_the_lowest_eV": 0.4, "net_spin_μB": 1, "structure": "One N lies 0.21 Å beyond the sheet's outer plane of atoms, in a hollow, with 3 P at 1.73 and 1.76 (×2) Å. Of the host's atoms, these have drawn apart: P–P from 2.21 to 2.95 Å and P–P from 2.21 to 2.98 Å."}], "the_same_neutral_atoms_as_another_defect": {"lower_by_eV": {"HSE06": 0.07, "r²SCAN+rVV10": 0.04}, "method": "HSE06", "net_spin_μB": 1, "structure": "One N lies in the sheet's middle plane, bridging two atoms, with 2 P at 1.58 Å. Of the host's atoms, these have drawn apart: P–P from 2.23 to 3.16 Å. The sheet bends by 0.2 Å across the cell."}, "run_times": ["r²SCAN+rVV10 single point in our DFT code (48 atoms): 12 s on 4 vCPUs (AMD EPYC).", "r²SCAN+rVV10 rough relaxations of the search, up to eight in turn, in our DFT code, 19 runs (49 atoms): 47 to 2,750 s each on 4 vCPUs (AMD EPYC, Intel Xeon).", "relaxations with a learned potential, and not DFT (49 atoms): 10 s on one shared H100.", "relaxations with the learned potential PET-MAD, and not DFT (49 atoms): 232 s on 16 vCPUs (AMD EPYC).", "r²SCAN+rVV10 single point in our DFT code, 5 runs (144 to 145 atoms): 41 to 92 s each on 16 vCPUs (AMD EPYC).", "r²SCAN+rVV10 relaxation in our DFT code, 14 runs (145 atoms): 94 to 1,068 s each on 16 vCPUs (AMD EPYC, Intel Xeon).", "HSE06 single point in our DFT code (144 atoms): 12 s on one H200.", "HSE06 relaxation in our DFT code, 10 runs (145 atoms): 13 to 45 s each on one H200.", "r²SCAN+rVV10 search for a lower electronic state in our DFT code, 3 runs (145 atoms): 197 to 343 s each on 16 vCPUs (AMD EPYC, Intel Xeon).", "HSE06 search for a lower electronic state in our DFT code, 4 runs (145 atoms): 31 to 42 s each on one H200.", "screened hybrid single point in our DFT code (144 atoms): 36 s on one H200.", "screened hybrid single point with a search for a lower electronic state in our DFT code, 3 runs (145 atoms): 44 to 103 s each on one H200.", "rev-vdW-DF2 single point in our DFT code (144 atoms): 42 s on 16 vCPUs (AMD EPYC).", "rev-vdW-DF2 relaxation with a search for a lower electronic state in our DFT code, 3 runs (145 atoms): 128 to 519 s each on 16 vCPUs (AMD EPYC, Intel Xeon).", "r²SCAN+rVV10 spin–orbit single point in our DFT code (144 atoms): 17 s on one H200.", "r²SCAN+rVV10 spin–orbit single point with a search for a lower electronic state in our DFT code, 3 runs (145 atoms): 11 to 28 s each on one H200.", "HSE06 search for a lower electronic state in our DFT code (145 atoms): 1,013 s on 32 vCPUs (Intel Xeon).", "r²SCAN+rVV10 search for a lower electronic state in our DFT code, in which at least one calculation stopped for want of memory, 2 runs (145 atoms): 242 to 481 s each on 16 vCPUs (Intel Xeon).", "r²SCAN+rVV10 search for a lower electronic state in our DFT code (145 atoms): 12 s on one H200.", "r²SCAN+rVV10 search for a lower electronic state in our DFT code (145 atoms): 14 s on one H100."]}